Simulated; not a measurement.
{"formula": "MgZn2WN4", "space_group": "I-42m", "property": "phonon spectrum", "method": {"name": "harmonic phonons by finite displacements in r²SCAN", "program": "Our DFT code for the forces and phonopy 4.13 for the interpolation, with our own scripts for the force constants and sums", "known_error": "In our tests of r²SCAN on insulators without moments, the highest optical frequency at Γ, without any longitudinal shift, was typically 1.3% from the measured one (91 crystals) and the entropy at 298 K 1.2% (62), with nine in ten within about 6 and 4%, but one soft polar mode was 30% too low."}, "notes": ["The force constants are from frozen waves at 10 distinct wavevectors, on a superlattice that is at least 13 Å across.", "The LO–TO splitting is from Born charges and ε∞ found by perturbation theory in our DFT code with r²SCAN.", "The sums over the modes are given whether or not the crystal survives to each temperature, and leave out anharmonicity and thermal expansion.", "An instability between the calculated wavevectors could be missed, as could a weak one to a uniform strain.", "The Debye temperature is that of a Debye spectrum with the same mean frequency, and can lie far from the usual one, which rests on the sound waves.", "The dispersion's lines are in the reciprocal axes of the conventional cell, and run from Γ up to the wave that doubles the primitive cell. A point with * is interpolated, which is least sure for the lowest branches, and can make a real mode imaginary. At ζ = 0 the longitudinal modes have their shift for that direction.", "Wavevectors q are in the reciprocal axes of the conventional cell.", "The values leave out spin–orbit coupling.", "The remaining notes are on the crystal's structure and ground state.", "The gap in r²SCAN is typically 20 to 30% too narrow, by our tests."], "structure": {"cell": {"a": 4.699, "c": 8.965}, "sites": [["Mg", "2a", 0, 0, 0], ["Zn", "4d", 0, 0.5, 0.25], ["W", "2b", 0, 0, 0.5], ["N", "8i", 0.2305, 0.2305, 0.3804]], "relaxed_in": "r²SCAN", "starting_structure": "a calculated one from the Alexandria database"}, "values": {"has_imaginary_modes": false, "highest_frequency_cm-1": 901, "optical_frequencies_at_gamma_cm-1": [157, 163, 163, 186, 186, 201, 269, 303, 303, 448, 448, 466, 472, 472, 496, 537, 551, 719, 720, 720, 899], "frequencies_at_zone_boundary_cm-1": {"q = (1/2, 0, 1/2)": [94, 119, 126, 135, 156, 160, 175, 188, 201, 255, 294, 318, 426, 436, 466, 482, 496, 506, 529, 553, 721, 768, 803, 899], "q = (1/2, 1/2, 0)": [109, 110, 114, 119, 127, 127, 164, 192, 207, 283, 298, 309, 412, 441, 473, 490, 505, 511, 511, 542, 752, 761, 763, 901], "q = (0, 0, 1)": [110, 110, 129, 129, 143, 158, 166, 166, 195, 237, 312, 312, 430, 430, 448, 487, 487, 487, 547, 577, 736, 736, 840, 897]}, "dispersion_cm-1": {"(ζ, 0, 0)": {"ζ = 0": [0, 0, 0, 157, 163, 168, 186, 187, 201, 269, 303, 316, 448, 461, 466, 472, 496, 503, 537, 551, 719, 720, 835, 899], "ζ = 1/4*": [53, 64, 96, 151, 152, 171, 172, 186, 208, 266, 297, 316, 445, 446, 457, 484, 502, 506, 537, 546, 711, 742, 824, 900], "ζ = 1/2": [99, 111, 125, 125, 160, 167, 175, 192, 197, 255, 294, 319, 427, 444, 449, 487, 502, 507, 527, 549, 719, 776, 800, 899], "ζ = 3/4*": [106, 114, 127, 142, 144, 161, 171, 176, 198, 242, 306, 315, 424, 438, 451, 486, 495, 496, 525, 567, 729, 764, 821, 898], "ζ = 1": [110, 110, 129, 129, 143, 158, 166, 166, 195, 237, 312, 312, 430, 430, 448, 487, 487, 487, 547, 577, 736, 736, 840, 897]}, "(ζ, ζ, 0)": {"ζ = 0": [0, 0, 0, 157, 163, 168, 186, 187, 201, 269, 303, 316, 448, 461, 466, 472, 496, 503, 537, 551, 719, 720, 835, 899], "ζ = 1/8*": [35, 46, 76, 152, 161, 169, 178, 180, 209, 268, 304, 311, 445, 453, 464, 474, 500, 510, 537, 547, 717, 725, 831, 899], "ζ = 1/4": [67, 89, 130, 141, 150, 152, 157, 190, 213, 271, 300, 305, 436, 450, 452, 487, 501, 517, 534, 542, 718, 736, 818, 900], "ζ = 3/8*": [96, 109, 125, 131, 136, 142, 152, 191, 209, 279, 297, 308, 420, 444, 461, 494, 498, 516, 522, 542, 734, 747, 793, 901], "ζ = 1/2": [109, 110, 114, 119, 127, 127, 164, 192, 207, 283, 298, 309, 412, 441, 473, 490, 505, 511, 511, 542, 752, 761, 763, 901]}, "(0, 0, ζ)": {"ζ = 0": [0, 0, 0, 157, 163, 163, 186, 186, 218, 277, 303, 303, 448, 448, 472, 472, 496, 506, 537, 551, 720, 720, 839, 899], "ζ = 1/4*": [34, 34, 50, 155, 160, 160, 183, 183, 216, 273, 304, 304, 445, 445, 475, 475, 487, 503, 539, 557, 723, 723, 839, 899], "ζ = 1/2": [65, 65, 97, 150, 153, 153, 176, 176, 211, 261, 308, 308, 438, 438, 469, 481, 481, 496, 543, 567, 728, 728, 840, 898], "ζ = 3/4*": [93, 93, 138, 140, 140, 145, 169, 169, 202, 245, 310, 310, 432, 432, 454, 485, 485, 490, 546, 575, 733, 733, 840, 897], "ζ = 1": [110, 110, 129, 129, 143, 158, 166, 166, 195, 237, 312, 312, 430, 430, 448, 487, 487, 487, 547, 577, 736, 736, 840, 897]}}, "density_of_states": {"bin_width_cm-1": 50, "percent_of_modes": [0, 5, 15, 14, 4, 6, 6, 0, 8, 11, 12, 2, 0, 0, 5, 4, 3, 3, 1]}, "mean_frequency_cm-1": 386, "mean_frequency_by_element_cm-1": {"Mg": 316, "Zn": 174, "W": 200, "N": 556}, "debye_temperature_of_the_mean_frequency_K": 740, "widest_gap_cm-1": 133, "branch_groups": [{"branches": 9, "range_cm-1": [0, 218], "kinetic_energy_percent": {"Zn": 59, "W": 28}}, {"branches": 1, "range_cm-1": [237, 286], "kinetic_energy_percent": {"Mg": 59, "Zn": 26, "N": 12}}, {"branches": 2, "range_cm-1": [293, 320], "kinetic_energy_percent": {"Mg": 63, "N": 20, "Zn": 11}}, {"branches": 8, "range_cm-1": [412, 577], "kinetic_energy_percent": {"N": 88}}, {"branches": 3, "range_cm-1": [710, 840], "kinetic_energy_percent": {"N": 92}}, {"branches": 1, "range_cm-1": [897, 901], "kinetic_energy_percent": {"N": 99}}], "zero_point_energy_meV_per_atom": 71.8, "vibrational_free_energy_meV_per_atom": {"50 K": 72, "100 K": 70, "200 K": 61, "298 K": 45, "600 K": -39, "1000 K": -205}, "vibrational_entropy_J_per_K_mol_atoms": {"50 K": 1.2, "100 K": 4.8, "200 K": 12.4, "298 K": 19.0, "600 K": 33.6, "1000 K": 45.6}, "isochoric_heat_capacity_J_per_K_mol_atoms": {"50 K": 3.0, "100 K": 7.8, "200 K": 14.4, "298 K": 18.3, "600 K": 22.8, "1000 K": 24.1}, "isochoric_specific_heat_at_298_K_J_per_g_K": 0.372, "mean_on_site_force_constant_N_per_m": {"Mg": 161, "Zn": 141, "W": 786, "N": 286}, "rms_displacement_along_one_axis_at_298_K_Å": {"Mg": 0.078, "Zn": 0.078, "W": 0.056, "N": 0.074}, "rms_displacement_along_one_axis_at_0_K_Å": {"Mg": 0.051, "Zn": 0.042, "W": 0.026, "N": 0.052}, "rms_displacement_by_axis_at_298_K_Å": {"Mg": {"c": 0.087, "perpendicular to c": 0.073}, "Zn": {"c": 0.079, "perpendicular to c": 0.078}, "W": {"c": 0.059, "perpendicular to c": 0.054}, "N": {"c": 0.076, "perpendicular to c": 0.072}}}, "ground_state": {"method": "r²SCAN", "program": "our DFT code", "energy_above_hull_meV_per_atom": 10, "magnetic_order": "none"}, "repeats": [{"of": "harmonic phonons", "report": ["VASP repeated the harmonic phonons with r²SCAN, on our DFT code's structure, at all its wavevectors. The Born charges and ε∞ are our DFT code's.", "Stability of the harmonic phonons in r²SCAN: no mode is imaginary at the wavevectors that were calculated, and the interpolation finds none between them, though it can miss a weak instability to a uniform strain.", "At Γ the optical modes are at 156, 162 (×2), 186 (×2), 201, 269, 303 (×2), 449 (×2), 467, 473 (×2), 497, 537, 552, 728, 729 (×2) and 905 cm⁻¹. That is without the field of a longitudinal wave, which raises no mode above the highest. The whole spectrum's top is 907 cm⁻¹.", "On the zone's boundary, where a wave doubles the cell, the lowest mode at each point is 94 cm⁻¹ at q = (1/2, 0, 1/2), 109 cm⁻¹ at q = (1/2, 1/2, 0) and 110 cm⁻¹ at q = (0, 0, 1). The softest has 55% of its kinetic energy on W, 35% on Zn and 10% on N. Here q is in the reciprocal axes of the conventional cell.", "Branches, with each element's share of their kinetic energy: 9 from 0 to 219 cm⁻¹ (59% Zn, 28% W); 1 from 237 to 287 cm⁻¹ (59% Mg, 26% Zn, 12% N); 2 from 294 to 320 cm⁻¹ (63% Mg, 20% N, 11% Zn); 8 from 413 to 578 cm⁻¹ (88% N); 3 from 719 to 848 cm⁻¹ (92% N); 1 from 903 to 907 cm⁻¹ (99% N). The widest gap between them spans 141 cm⁻¹. The lowest gap runs from 219 to 237 cm⁻¹, and the frequency of its upper edge is 1.08 times that of its lower edge.", "The mean frequency is 388 cm⁻¹. By element it is 317 for Mg, 175 for Zn, 200 for W and 559 for N. At 298 K the root-mean-square displacement along one axis, averaged over all directions, is 0.078 Å for Mg, 0.078 Å for Zn, 0.056 Å for W and 0.074 Å for N.", "The zero-point energy is 72.1 meV per atom, and the vibrational free energy, with it, is 45 meV per atom at 298 K, −38 at 600 K and −204 at 1000 K. At 298 K the entropy is 19.0 and the heat capacity at constant volume 18.3 J/(K·mol of atoms), which is 73% of 3R. These leave out anharmonicity and thermal expansion.", "For this check both codes moved the atoms by about 0.025 Å, and not the first run's 0.003, so our test by energy that the electrons kept their state is looser. VASP's energy at rest isn't tested, since the codes' energies can't be compared.", "VASP repeated the forces on our DFT code's structure."], "run_times": {"this_calculation": ["Our DFT code, r²SCAN single point, 10 runs (8 atoms, 256 k-points): 17 to 21 s each on 4 vCPUs (AMD EPYC), summing to 3.2 min.", "Our DFT code, r²SCAN single point, 67 runs: from 9 s (16 atoms, 128 k-points) to 28 s (32 atoms, 64 k-points) on 16 vCPUs (AMD EPYC), summing to 20 min.", "phonopy, phonon spectrum and thermal properties from given force constants (8 atoms): 3 s on 4 vCPUs (AMD EPYC)."]}}], "notes_on_the_results": {"notes": ["The optical frequencies at Γ are without the shift of the longitudinal modes, which takes none above the highest.", "The zone's boundary is listed only where a wave doubles the cell. The softest mode there has 55% of its kinetic energy on W, 35% on Zn and 10% on N."]}, "run_times": {"this_property": ["Our DFT code, r²SCAN single point, 11 runs (8 atoms, 256 k-points): 9 to 20 s each on 4 vCPUs (AMD EPYC), summing to 3.0 min.", "Our DFT code, r²SCAN single point, 67 runs: from 8 s (16 atoms, 128 k-points) to 26 s (32 atoms, 64 k-points) on 16 vCPUs (AMD EPYC), summing to 20 min.", "Our DFT code, r²SCAN DFPT permittivity and Born charges with their ground state (8 atoms, 147 k-points, further k-points of its own for the field's response): 16 s on 4 vCPUs (AMD EPYC).", "phonopy, phonon spectrum and thermal properties from given force constants (8 atoms): 2 s on 4 vCPUs (AMD EPYC).", "phonopy, phonon density of states from given force constants (8 atoms): 3 s on 4 vCPUs (AMD EPYC).", "phonopy, phonon dispersion from given force constants (8 atoms): 2 s on 4 vCPUs (AMD EPYC).", "Together these used 5.5 vCPU-hours."]}}